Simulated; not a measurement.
{"material": "amorphous As₂₃Ge₅Se₇₂", "nominal_atomic_percent": {"As": 23.0, "Ge": 5.0, "Se": 72.0}, "how_its_cells_were_made": "A learned potential (a NEP) cooled 6 melts of about 100 atoms (starting temperature 1200 K) at 0.7 K/ps, under 0.3 GPa, and another, PET-MAD, annealed them. VASP, in r²SCAN+rVV10 without spin, then relaxed each glass's atoms and volume at 0 K. The melts were cooled under a load, which was chosen to bring six trial glasses near their measured densities. So fast a quench leaves more disorder than a real glass has, and the composition may really crystallise or unmix.", "cells": 6, "density": {"method": "The volume that VASP's r²SCAN+rVV10 gave after the learned potential's quench.", "known_error": "It was about 4% under the measured density in 32 chalcogenide glasses and films.", "g_per_cm3": 4.33}, "thermal_conductivity": {"method": "Calculated by the harmonic theory of Allen and Feldman, in r²SCAN+rVV10 without spin, by our plane-wave PAW DFT code. That relaxed each cell's atoms again at its volume, to 0.003 eV/Å, and found its force constants by perturbation theory, at 300 eV and Γ. They were interpolated to 4×4×4 wavevectors, with the long-ranged forces of the Born charges. A mode's diffusivity sums its couplings to the others by the heat flux, and we gave that sum's delta function a Gaussian's standard deviation of 0.35 to 0.38 meV, which is four spacings of the lower half of the modes. The modes have Bose–Einstein statistics, and the structure is frozen at every temperature. Anharmonicity, the long free paths of sound waves, any electrons' heat and a film's interfaces are left out.", "known_error": "It usually reads low, and it failed its check on changes. For about 35 chalcogenide glasses and films at room temperature, it gave a median of about 0.75 of the measured value, and 0.6 to 1.15 for eight in ten. Most bulk selenides read about 0.7, as did Ge₂Sb₂Te₅, the best-measured film, while one laboratory's films and two Te-rich glasses mostly read high. It followed the changes among bulk Ge–Ga–Se glasses, but among like tellurides it did worse than assuming none. Other temperatures are unchecked, and many such glasses soften or crystallise below 600 K.", "numerical_tests": "In tests on about ten chalcogenide cells, another k-point moved the value at 300 K by up to 4%, and the recommended 500 eV by about 1% at most. Leaving out the Born charges' forces lowered it by 2 to 6%. VASP's force constants, with our own sum, gave 7% more in one cell. Twice the atoms moved GeSe₂'s by −1 ± 3%.", "cautions": ["Some of these results are doubtful; see the notes after them."], "at_300_k_w_per_m_k": 0.147, "its_standard_error_over_the_cells": 0.003, "by_cell_at_300_k_w_per_m_k": {"1": 0.142, "2": 0.142, "3": 0.15, "4": 0.152, "5": 0.156, "6": 0.14}, "thermal_diffusivity_at_300_k_mm2_per_s": 0.111, "by_temperature_w_per_m_k": {"100 K": 0.133, "150 K": 0.141, "200 K": 0.144, "250 K": 0.146, "300 K": 0.147, "400 K": 0.148, "500 K": 0.148, "600 K": 0.149}, "notes_on_the_results": {"cautions": ["In cells 1 and 4, some interpolated modes away from Γ are imaginary, and are left out."]}}, "minimum_thermal_conductivity": {"method": "Cahill and Pohl's formula, for comparison, with the speeds of sound from Voigt's averages of VASP's r²SCAN+rVV10 elastic constants. For those a learned potential proposed how the ions follow a strain.", "known_error": "It reads high. For about 35 chalcogenides, the value at 300 K was a median 1.3 times the measured one, and 1.1 to 2.1 for eight in ten. Such cells' Young's moduli average about 14% under the measured ones, so the speeds are probably a little low.", "longitudinal_and_transverse_speeds_km_per_s": [2.1, 1.14], "at_300_k_w_per_m_k": 0.25, "at_high_temperature_w_per_m_k": 0.25}, "thermodynamics": {"method": "Our harmonic sums over the same r²SCAN+rVV10 modes of our DFT code, at constant volume.", "known_error": "They weren't checked against measurements. They leave out anharmonicity, expansion, the glass transition and the configurational entropy.", "heat_capacity_j_per_g_k": {"100 K": 0.225, "150 K": 0.267, "200 K": 0.287, "250 K": 0.298, "300 K": 0.305, "400 K": 0.312, "500 K": 0.315, "600 K": 0.317}, "vibrational_entropy_at_300_k_j_per_k_and_mole_of_atoms": 42.4, "zero_point_energy_mev_per_atom": 26.1}, "vibrations": {"method": "Our sums over the same harmonic r²SCAN+rVV10 modes and Allen–Feldman diffusivities of our DFT code, with the cells pooled. A participation ratio is 1 where all atoms share a mode's energy equally.", "known_error": "They weren't checked against measurements. In four cells of various glasses, VASP's wavenumbers agreed within about 5 cm⁻¹ (root mean square). So small a cell describes the lowest band poorly, and overstates a localised mode's participation ratio.", "columns": ["per cent of the modes", "their mean diffusivity in mm²/s", "per cent of the conductivity at 300 K", "their mean participation ratio at Γ", "per cent of the infrared intensity at Γ, by the Born charges of every cell"], "by_wavenumber_per_cm": {"0 to 20": [3.4, 0.408, 13.0, 0.42, 0.1], "20 to 40": [10.1, 0.264, 25.1, 0.5, 0.7], "40 to 60": [11.4, 0.194, 20.8, 0.48, 1.2], "60 to 80": [10.5, 0.144, 14.2, 0.45, 2.0], "80 to 100": [9.6, 0.115, 10.3, 0.41, 3.1], "100 to 120": [8.4, 0.081, 6.3, 0.36, 2.4], "120 to 140": [5.6, 0.035, 1.8, 0.24, 1.8], "140 to 160": [2.2, 0.011, 0.2, 0.11, 0.6], "160 to 180": [0.4, 0.013, 0.0, 0.04, 2.1], "180 to 200": [2.1, 0.01, 0.2, 0.06, 6.2], "200 to 220": [5.1, 0.026, 1.1, 0.12, 24.6], "220 to 240": [9.0, 0.037, 2.8, 0.2, 25.2], "240 to 260": [9.1, 0.026, 2.0, 0.2, 11.6], "260 to 280": [9.2, 0.024, 1.8, 0.17, 10.1], "280 to 300": [3.2, 0.01, 0.2, 0.08, 6.1], "300 to 320": [0.8, 0.004, 0.0, 0.04, 2.4]}}, "dielectric_response": {"method": "Perturbation theory in r²SCAN+rVV10 by our DFT code, on one shifted k-point, with the ions' part from the harmonic modes at Γ. One soft mode can dominate that part in a cell, so these are medians over every cell.", "known_error": "These weren't checked against measurements, and defect levels in a quenched cell's gap can inflate them. In 99 chalcogenide cells the electronic constant was a median 6% above that of a method in VASP, and the static one 9%. In cells 3, 5 and 6, the program warned that the k-points may be too few for this response.", "electronic_dielectric_constant": 7.52, "static_dielectric_constant": 9.89, "mean_born_charges_e": {"As": 1.7, "Ge": 2.45, "Se": -0.71}}, "run_times": ["r²SCAN+rVV10 relaxation, perturbation theory with a field and Allen–Feldman sums in our DFT code, 6 runs (97 to 103 atoms): 885 to 1,374 s each on 16 vCPUs (AMD EPYC)."]}